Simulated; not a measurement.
{"formula": "Mn3Te8", "space_group": "R-3", "property": "magnetic ground state among collinear orders", "method": {"name": "r²SCAN+rVV10", "program": "dft", "known_error": "On metals of V to Ni other than oxides and halides in our tests, it told rightly whether a magnet has a net moment or is an antiferromagnet in 82 of 96, made strong magnets' net moments 14% too large on average, and gave moments to 13 of 22 that have no magnetic order. Its competing phases and elements may have used any of our builds. Put on one zero, their energies agreed within 0.13 meV per atom in nine of ten, but about one magnetic run in fifty ended in another state."}, "notes": ["The moments are spins alone, and a site's is that within a sphere whose radius is about 0.4 of its atom's shortest bond.", "A label such as Te2 counts that element's sites, in the structure's order.", "The values with spin–orbit coupling rest on a further run, with no atom moved and the spins started along c. All the others leave it out.", "The polarisation is averaged over about 0.1 eV.", "r²SCAN+rVV10 can give a metal moments that are too large, or that the real one lacks, and can choose the wrong order."], "caution": "Some of these results are doubtful; see the notes after them.", "values": {"magnetic_order": "ferromagnetic", "kind_of_order_is_decided_in_this_method": true, "net_moment_μB_per_formula_unit": 13.0, "magnetisation_T": 0.49, "site_moments_μB": {"Mn": 4.25, "Te2": -0.05}, "spin_polarisation_at_fermi_level_percent": 100, "whole_band_gap_of_the_insulating_spin_eV": 1.05, "with_spin_orbit": {"sizes_of_spin_moments_μB": {"Mn": 4.25}, "net_spin_moment_μB_per_formula_unit": 13.0}, "without_it_on_the_same_k_points": {"sizes_of_spin_moments_μB": {"Mn": 4.25}, "net_spin_moment_μB_per_formula_unit": 13.0}, "list_of_orders": [{"order": "parallel spins", "energy_meV_per_magnetic_atom": 0}, {"order": "spins opposed in 1/6 of the Mn–Mn pairs at 4.74 Å and 1/3 at 4.85 Å", "energy_meV_per_magnetic_atom": 12.5}, {"order": "spins opposed in 2/3 of the Mn–Mn pairs at 4.74 Å and 2/3 at 4.85 Å", "energy_meV_per_magnetic_atom": 18.5}, {"order": "spins opposed in 1/3 of the Mn–Mn pairs at 4.74 Å and 1/3 at 4.85 Å", "energy_meV_per_magnetic_atom": 24}, {"order": "spins opposed in all of the Mn–Mn pairs at 4.74 Å and none at 4.85 Å", "energy_meV_per_magnetic_atom": 37}]}, "structure": {"cell": {"a": 9.706, "c": 11.46}, "sites": [["Mn", "9d", 0.5, 0, 0.5], ["Te", "6c", 0, 0, 0.1205], ["Te", "18f", -0.0131, 0.2398, 0.623]], "relaxed_in": "r²SCAN+rVV10", "starting_structure": "a calculated one from the Alexandria database"}, "ground_state": {"method": "r²SCAN+rVV10", "program": "dft", "energy_above_hull_meV_per_atom": 40}, "notes_on_the_results": {"notes": ["By their coarse meshes of k-points, the list's energies can be several meV off.", "This is the lowest state found from six collinear starts. The list's distances and energies, per Mn, are from rougher runs with fewer k-points, on the structure relaxed from parallel spins. With the two compared states relaxed and with the full k-points, the best other state of short period (spins opposed in 2/3 of the pairs at 4.74 Å and 2/3 at 4.85 Å) lies 13.0 meV per Mn higher. An order that turns over less often, as with two layers up and two down, or unevenly, as with one spin in four, lies closer to parallel spins, at +10.3 meV per Mn with the full k-points, but isn't counted as the best other state. The list leaves out further states, from +30 up.", "It is a half-metal, with its gap in the minority spin."]}}